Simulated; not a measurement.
{"formula": "Ni9InGe2", "space_group": "P4/mmm", "property": "relaxed structure and formation energy", "method": {"name": "r²SCAN", "program": "dft", "known_error": "On magnetic metals in our tests, it missed measured formation enthalpies by 0.08 eV per atom and volumes by 2% on average. Its competing phases and elements may have used any of our builds. Put on one zero, their energies agreed within 0.13 meV per atom in nine of ten, but about one magnetic run in fifty ended in another state."}, "notes": ["A learned potential took the relaxation's first steps, and DFT finished it. No distortion of lower symmetry was looked for, except any that an order of spins or orbitals brings, so the crystal may be unstable against one.", "The hull is built from a list of measured and predicted phases of these elements, in the same method. Most of those were relaxed by a learned potential and then loosely by DFT, which in a few left the potential's cell as it was.", "In our tests the cohesive energies of 22 transition metals missed by 0.4 eV per atom on average, and a compound carries its elements' errors in proportion.", "The states at the Fermi level are averaged over about 0.1 eV.", "A label such as Ni1 counts that element's sites, in the structure's order.", "Our list of phases has no other structure of this formula, so none was compared."], "caution": "Some of these results are doubtful; see the notes after them.", "structure": {"cell": {"a": 3.593, "c": 10.749}, "sites": [["Ni", "1a", 0, 0, 0], ["Ni", "2e", 0, 0.5, 0.5], ["Ni", "2g", 0, 0, 0.3401], ["Ni", "4i", 0, 0.5, 0.1797], ["In", "1c", 0.5, 0.5, 0], ["Ge", "2h", 0.5, 0.5, 0.3365]], "relaxed_in": "r²SCAN", "before_relaxation": {"source": "a calculated one from the Alexandria database", "space_group": "P4/mmm", "cell": {"a": 3.636, "c": 10.879}, "sites": [["Ni", "1a", 0, 0, 0], ["Ni", "2e", 0, 0.5, 0.5], ["Ni", "2g", 0, 0, 0.3402], ["Ni", "4i", 0, 0.5, 0.1798], ["In", "1c", 0.5, 0.5, 0], ["Ge", "2h", 0.5, 0.5, 0.337]]}}, "values": {"formation_energy_eV_per_atom": -0.171, "energy_above_hull_meV_per_atom": 29, "cohesive_energy_eV_per_atom": 4.51, "band_gap_eV": 0.0, "states_at_fermi_level_per_eV_per_atom": 0.69, "unenhanced_sommerfeld_coefficient_mJ_per_K2_per_mol_of_atoms": 1.63, "density_g_per_cm3": 9.44, "volume_Å3_per_atom": 11.56, "magnetic_order": "ferromagnetic", "kind_of_order_is_decided_in_this_method": false, "net_moment_μB_per_formula_unit": 1.38, "dimensions_of_bonding": 3, "is_polar": false, "nearest_neighbours_Å": {"Ni–Ge": 2.46, "Ni–Ni": 2.49, "Ni–In": 2.54}, "neighbours": {"Ni1": "4 In at 2.54 Å and 8 Ni at 2.64 Å [cuboctahedron]", "Ni2": "8 Ni (4 at 2.49 and 4 at 2.54 Å) and 4 Ge at 2.51 Å [cuboctahedron]", "Ni3": "8 Ni at 2.49 Å and 4 Ge at 2.54 Å [cuboctahedron]", "Ni4": "2 Ge at 2.46 Å, 8 Ni (2 at 2.49, 4 at 2.54 and 2 at 2.64 Å) and 2 In at 2.64 Å [cuboctahedron]", "In": "12 Ni (4 at 2.54 and 8 at 2.64 Å) [cuboctahedron]", "Ge": "12 Ni (4 at 2.46, 4 at 2.51 and 4 at 2.54 Å) [cuboctahedron]"}, "shortest_distances_of_other_pairs_Å": {"Ge–Ge": 3.52, "In–In": 3.59, "In–Ge": 3.62}, "lowest_mixture_of_other_formulas": [{"formula": "Ni3Ge", "space_group": "Pm-3m", "share_of_atoms": 0.667, "formation_energy_eV_per_atom": -0.244, "structure_is_from": "the Materials Project"}, {"formula": "NiIn", "space_group": "P6/mmm", "share_of_atoms": 0.167, "formation_energy_eV_per_atom": -0.222, "structure_is_from": "the Materials Project"}, {"formula": "Ni", "share_of_atoms": 0.167}], "energy_above_that_mixture_meV_per_atom": 29}, "notes_on_the_results": {"notes": ["The formation energy is relative to ferromagnetic fcc Ni, tetragonal In and diamond Ge.", "The relaxed crystal is itself among the listed phases, one from Alexandria.", "The magnetic order is undecided, since the lowest states are too close to rank with confidence. DFT often gives a metal weak moments that the real one lacks, so this one's may not be real."]}, "run_times": {"relaxation_and_ground_state": ["The learned potential PET-OMat, first guess at the structure, which DFT may not use (12 atoms): 7 s on 4 vCPUs (AMD EPYC).", "r²SCAN single point, 9 runs (12 atoms): from 11 s (256 k-points, light settings) to 60 s (256 k-points, spin-polarised, light settings) on 4 vCPUs (AMD EPYC), summing to 4.2 min.", "r²SCAN single point, 17 runs (spin-polarised): from 16 s to 50 s (both of those: 24 atoms, 128 k-points, light settings) on 16 vCPUs (AMD EPYC), summing to 9.1 min.", "r²SCAN relaxation (12 atoms, 256 k-points, spin-polarised, 5 steps): 18 s on 16 vCPUs (AMD EPYC).", "r²SCAN single point with band energies (12 atoms, 784 k-points, bands at 170 k-points, spin-polarised): 25 s on 16 vCPUs (AMD EPYC).", "Together these used 2.9 vCPU-hours."]}}